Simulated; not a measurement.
{"formula": "VO(H2PO2)2·H2O", "space_group": "C2/c", "property": "Bader charges", "method": {"name": "r²SCAN+U+rVV10 (U = 1 eV on V), with Bader's analysis of the density", "program": "our DFT code", "known_error": "In our tests on over 100 crystals, our DFT code's and VASP's mean charges of an element differed by 0.01 e in the median, and by about 0.3 e at most, in perchlorates, where our DFT code's match a calculation with all the electrons."}, "notes": ["Sites are numbered by element in the order of the structure's list, and are given only where an element's atoms differ by 0.05 e or more.", "A Bader charge is not an oxidation state: in a salt it's usually smaller, and in an alloy it also counts how the atoms share the space.", "Our own script averages the atoms' charges, and gives any maximum of the density on a bond between two like atoms of a non-metal or metalloid to those atoms.", "The remaining notes are on the crystal's structure and ground state.", "r²SCAN+U+rVV10 can choose the wrong magnetic order, or give one to a crystal that really has none.", "A U can give moments to a compound with one d electron that really has none, as it does the metal SrVO₃, and VO₂, whose ions really pair."], "caution": "The crystal's structure or ground state is in some doubt; see the notes after the results.", "structure": {"cell": {"a": 12.005, "b": 7.858, "c": 7.445, "beta": 122.11}, "sites": [["V", "4e", 0, 0.2421, 0.25], ["H", "8f", 0.0323, 0.1112, 0.8758], ["H", "8f", 0.1831, 0.3538, 0.8484], ["H", "8f", 0.2122, 0.491, 0.6134], ["P", "8f", 0.2312, 0.3339, 0.7142], ["O", "4e", 0, 0.4451, 0.25], ["O", "4e", 0, 0.9595, 0.25], ["O", "8f", 0.1226, 0.2074, 0.143], ["O", "8f", 0.1504, 0.1989, 0.5478]], "relaxed_in": "r²SCAN+U+rVV10 (U = 1 eV on V)", "starting_structure": "a calculated one from the Alexandria database"}, "values": {"mean_charges_e": {"V": 2.17, "H": -0.15, "P": 3.42, "O": -1.35}, "charges_of_unlike_sites_e": {"H1": 0.64, "H2": -0.55, "H3": -0.55, "O1": -0.84, "O2": -1.27, "O3": -1.5, "O4": -1.5}, "mean_basin_volumes_Å3": {"V": 7.3, "H": 6.4, "P": 4.7, "O": 15.6}}, "ground_state": {"method": "r²SCAN+U+rVV10", "program": "our DFT code", "energy_above_hull_meV_per_atom": 106, "magnetic_order": "ferromagnetic", "kind_of_order_is_decided_in_this_method": false}, "notes_on_the_results": {"notes": ["The remaining notes are on the crystal's structure and ground state.", "The magnetic order is undecided, since the lowest states are too close to rank with confidence."]}, "run_times": {"this_property": ["Our DFT code, r²SCAN+U+rVV10 single point with Bader charges (30 atoms, 192 k-points, spin-polarised): 72 s on 16 vCPUs (Intel Xeon)."]}}